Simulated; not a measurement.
{"formula": "NiO2", "space_group": "P-3m1", "property": "phonon spectrum", "method": {"name": "harmonic phonons by finite displacements in r²SCAN+U+rVV10", "program": "The DFT code for the forces and phonopy 4.13 for the dynamical matrices, with our own scripts for the force constants, their interpolation and the sums", "known_error": "In our tests of r²SCAN on insulators without moments, the highest optical frequency at Γ, without any longitudinal shift, was typically 1.3% from the measured one (91 crystals) and the entropy at 298 K 1.2% (62), with nine in ten within about 6 and 4%, but one soft polar mode was 30% too low. Those tests had phonopy's usual interpolation, and not this one, which hasn't been tested against measurement. It's least sure for the softest sound waves, which it can make too stiff or too soft, and so for the displacements, above all in layers, chains or molecules."}, "notes": ["The force constants are from frozen waves at 13 distinct wavevectors, on a superlattice that is at least 11 Å across.", "The LO–TO splitting is from Born charges and ε∞ found by perturbation theory with r²SCAN+U.", "The optical frequencies at Γ are without the shift of the longitudinal modes.", "The sums over the modes are given whether or not the crystal survives to each temperature, and leave out anharmonicity and thermal expansion.", "An instability between the calculated wavevectors could be missed, as could a weak one to a uniform strain.", "The Debye temperature is that of a Debye spectrum with the same mean frequency, and can lie far from the usual one, which rests on the sound waves.", "The remaining notes are on the crystal's structure and ground state.", "In a compound of low-spin Fe, Co or Ni without moments, the gap in r²SCAN+U+rVV10 can be too wide as well as too narrow."], "caution": "Some of these results are doubtful; see the notes after them.", "structure": {"cell": {"a": 2.77, "c": 4.35}, "sites": [["Ni", "1a", 0, 0, 0], ["O", "2d", "1/3", "2/3", 0.2171]], "relaxed_in": "r²SCAN+U+rVV10 (U = 2.4 eV on Ni)", "starting_structure": "a guess, made by putting other elements into another crystal's structure, and relaxing or resizing it with learned potentials"}, "values": {"has_imaginary_modes": false, "highest_frequency_cm-1": 704, "optical_frequencies_at_gamma_cm-1": [546, 546, 600, 600, 603, 692], "highest_longitudinal_frequency_at_gamma_cm-1": 698, "frequencies_at_zone_boundary_cm-1": {"A": [37, 37, 73, 542, 542, 592, 609, 609, 704], "L": [254, 313, 468, 472, 514, 565, 600, 616, 656], "M": [254, 315, 469, 473, 509, 577, 588, 612, 664]}, "dispersion_cm-1": {"(ζ, 0, 0)": {"ζ = 0": [0, 0, 0, 546, 546, 600, 603, 692, 698], "ζ = 1/8*": [39, 96, 154, 550, 559, 592, 606, 669, 694], "ζ = 1/4": [118, 190, 289, 556, 574, 575, 602, 624, 685], "ζ = 3/8*": [209, 273, 398, 529, 536, 571, 588, 621, 670], "ζ = 1/2": [254, 315, 469, 473, 509, 577, 588, 612, 664]}, "(ζ, ζ, 0)": {"ζ = 0": [0, 0, 0, 546, 546, 600, 603, 692, 698], "ζ = 1/6*": [134, 234, 319, 556, 570, 577, 612, 618, 662], "ζ = 1/4": [218, 346, 418, 517, 567, 569, 596, 610, 635], "ζ = 1/3*": [252, 418, 418, 532, 532, 552, 603, 603, 631], "ζ = 1/2": [254, 315, 469, 473, 509, 577, 588, 612, 664]}, "(0, 0, ζ)": {"ζ = 0": [0, 0, 0, 546, 546, 600, 600, 603, 697], "ζ = 1/8*": [14, 14, 28, 545, 545, 601, 601, 601, 698], "ζ = 1/4": [27, 27, 51, 544, 544, 597, 605, 605, 701], "ζ = 3/8*": [35, 35, 68, 543, 543, 594, 608, 608, 703], "ζ = 1/2": [37, 37, 73, 542, 542, 592, 609, 609, 704]}}, "density_of_states": {"bin_width_cm-1": 40, "percent_of_modes": [0, 2, 2, 2, 3, 5, 5, 3, 3, 3, 3, 2, 5, 13, 22, 17, 8, 2]}, "mean_frequency_cm-1": 481, "mean_frequency_by_element_cm-1": {"Ni": 378, "O": 533}, "debye_temperature_of_the_mean_frequency_K": 923, "widest_gap_cm-1": 0, "zero_point_energy_meV_per_atom": 89.5, "vibrational_free_energy_meV_per_atom": {"50 K": 89, "100 K": 89, "200 K": 85, "298 K": 75, "600 K": 15, "1000 K": -117}, "vibrational_entropy_J_per_K_mol_atoms": {"50 K": 0.5, "100 K": 2.0, "200 K": 6.6, "298 K": 11.9, "600 K": 25.5, "1000 K": 37.3}, "isochoric_heat_capacity_J_per_K_mol_atoms": {"50 K": 1.1, "100 K": 3.6, "200 K": 10.6, "298 K": 16.0, "600 K": 22.1, "1000 K": 23.9}, "isochoric_specific_heat_at_298_K_J_per_g_K": 0.529, "mean_on_site_force_constant_N_per_m": {"Ni": 611, "O": 285}, "rms_displacement_along_one_axis_at_298_K_Å": {"Ni": 0.065, "O": 0.076}, "rms_displacement_along_one_axis_at_0_K_Å": {"Ni": 0.034, "O": 0.049}, "rms_displacement_by_axis_at_298_K_Å": {"Ni": {"c": 0.088, "perpendicular to c": 0.05}, "O": {"c": 0.093, "perpendicular to c": 0.066}}}, "ground_state": {"method": "r²SCAN+U+rVV10", "program": "dft", "energy_above_hull_meV_per_atom": 156, "magnetic_order": "none"}, "notes_on_the_results": {"notes": ["For the interpolation, each force constant, apart from the dipoles' part, which is summed by Ewald's method, is shared among its pair's periodic images, with weights that fall as the seventh power of their distance, and the shares are then adjusted to meet Born and Huang's conditions of rotational invariance and zero stress. That leaves the modes at the superlattice's own wavevectors as they were calculated.", "The zone's boundary is listed only where a wave doubles the cell. The softest mode there has 66% of its kinetic energy on Ni and 34% on O, and moves the atoms mostly perpendicular to c.", "The spectrum has no gap wider than 6 cm⁻¹.", "The displacements are rough, since they rest on long waves that slide layers, chains or molecules past one another.", "The dispersion's lines are in the reciprocal axes of the conventional cell, and run from Γ up to the wave that doubles the primitive cell. A point with * is interpolated, which is least sure for the lowest branches, and can make a real mode imaginary, or an imaginary one real. At ζ = 0 the longitudinal modes have their shift for that direction.", "The remaining notes are on the crystal's structure and ground state.", "The crystal's relaxation began in space group C2/m with 3 atoms in the primitive cell, and ended within 0.03 Å of the higher symmetry of space group P-3m1."]}, "run_times": {"this_property": ["r²SCAN+U+rVV10 single point, 16 runs: from 7 s (3 atoms, 1,152 k-points) to 24 s (6 atoms, 576 k-points) on 4 vCPUs (AMD EPYC), summing to 4.6 min.", "r²SCAN+U+rVV10 single point, 28 runs (12 atoms, 288 k-points): 10 to 26 s each on 16 vCPUs, summing to 6.5 min.", "r²SCAN+U DFPT permittivity and Born charges with their ground state (3 atoms, 480 k-points, 3,840-point k-mesh for the field's response in a reduced basis, 7,040-point k-mesh for the sum of the electric susceptibility): 5.6 min on 4 vCPUs (AMD EPYC).", "phonopy, phonon spectrum and thermal properties from given force constants (3 atoms): 2 s on 4 vCPUs (Intel Xeon).", "phonopy, phonon spectrum and thermal properties from given force constants (3 atoms): 16 s on 1 vCPU (Intel Xeon).", "phonopy, phonon density of states from given force constants (3 atoms): 6 s on 1 vCPU (Intel Xeon).", "phonopy, phonon dispersion from given force constants (3 atoms): 1 s on 1 vCPU (Intel Xeon).", "Together these used 2.4 vCPU-hours."]}}